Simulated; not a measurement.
{"case": "Bi in place of Ge or Si at the interface of SiO₂ on Si₀.₅Ge₀.₅(001)", "method": "The results below are calculated by density functional theory, and not measured. Each follows the name of its functional. The learned potential PET-MAD relaxed 347 starting structures. From its lowest, undistorted sites and displacements of the best, r²SCAN in our DFT code (PAW, 500 eV, Gaussian smearing of 0.1 eV) relaxed 34 to 0.02 eV/Å on a shifted 3×3 k-mesh, and gave the listed sites' values on 5×5. The slab has a dipole correction. Its two ends are held, at the distance that PET-MAD's relaxation or else the clean cell gave, unless r²SCAN's stress across it was over 0.3 GPa and so reset that. HSE06, also in our DFT code, ran on the whole cell at r²SCAN's structures. Its value is its difference from r²SCAN on 3×3, added to r²SCAN's. Taking that on 2×2 instead moves the energies and shifts that are given by up to 0.02 eV. For the lower density, only each region's lowest site, and any undistorted rival of a distorted one, were relaxed again by r²SCAN in a wider cell, with spin where they had it and values on 3×3. The meshes leave a change of under about 0.03 eV between the densities unresolved. A site has spin only where a moment is given. Nothing has spin–orbit coupling.", "check_against_measurements": "This method failed its check against measurements: at Si/SiO₂, r²SCAN missed six segregation energies from silicon's interior by 0.46 eV (root mean square), binding all five donors and acceptors 0.4 to 0.5 eV too weakly, and HSE06 did no better. Four energies that involve the oxide's interior put the dopant 2.5 to 4.6 eV too high there, and five potential steps missed measured changes in the band offset, mostly at unknown densities of dopant, by 1.06 eV, against 0.64 eV for guessing no change. No measurement tested the offsets themselves, which site is lowest, or any interface but SiO₂ on Si and on SiC.", "numerical_checks": "In 13 cases at insulators, r²SCAN single points in VASP came within 0.06 eV of our DFT code's for one segregation energy each and any shift, and a finer k-mesh moved those by up to 0.03 eV. A longer search found one lower site for that energy, of N by 0.18 eV, and a form of Se in Si that only a dense sheet can take.", "limits": "This is one ordered interface at 0 K, with one dopant atom in each cell. It has no steps, dislocations, vacancies, clusters or second phases, which can dominate a real sample, and nothing tests whether so much of the dopant would dissolve.", "interface": "Calculated figures here are r²SCAN's, unless another method is named. The slab has 30 Å of Si₀.₅Ge₀.₅(001), at r²SCAN's lattice constant (a = 5.549 Å), under 16 Å of SiO₂. The Si₀.₅Ge₀.₅ is an ordered stand-in for the random alloy, in which every atom has two Ge and two Si neighbours. Its top plane was made of pure Si, so that no Ge bonds to O. The oxide is one small network of SiO₄ tetrahedra, of about 2.2 g/cm³ on average, which stands in for the glass but repeats with the cell. The middle of its widest cage is about 3.0 Å from the nearest atom. No bond dangles, and hydrogen closes both outer faces. The cell has four Si atoms that bond both to O and to the semiconductor, with which they are counted. They lie in one plane, and each has two O neighbours. Two O atoms each bridge two of them. It is from 144 networks that were annealed by switching bonds under a model of springs. Of the denser ones, the learned potential PET-MAD picked and annealed four of low energy, and r²SCAN's energies chose among those. A real interface has many local structures, and this is only one. It was relaxed in r²SCAN with its top free, and its outer atoms at both ends are held from then on. Two dozen coolings of 3 ps with PET-MAD, which began at 700 to 1900 K, all returned to it.", "definitions": "The segregation energy is that of the cell with Bi on the lowest site found at the interface, less that with it on the lowest found in one side's interior, both in place of Ge or Si. It is negative where the dopant prefers the interface, which reaches from about 3.9 Å under the boundary to 3.4 Å over it. The boundary is the height at which Si₀.₅Ge₀.₅, below, meets SiO₂. The energies in sites count from that lowest site at the interface. Every cell is neutral and has one dopant, so in an interior too the dopants form a sheet. Its carriers can pass to the other side, 1 to 2 nm away, so that reference isn't a bulk crystal's at a set Fermi level. The shift, or potential step, is the rise that the dopant gives to the bands of SiO₂ against those of Si₀.₅Ge₀.₅, from the electrostatic potential at each side's deep atoms. Bi was also tried in place of O or as an interstitial, with DFT only where the potential put that near the lowest. Sites that replace different atoms are compared at the chemical potentials that the crystals Si, Ge and SiO₂ set, which is the oxygen-poor limit, with silica or germania in the quartz form.", "warnings": ["Some of these results are doubtful; see the notes after them."], "dopant_density_in_1e14_per_cm2": 1.62, "segregation_energy_eV": {"from the interior of Si₀.₅Ge₀.₅": {"r2SCAN": -0.02, "HSE06": 0.0}, "from the interior of SiO₂": {"r2SCAN": null, "HSE06": null}}, "potential_step_eV": {"r2SCAN": -0.27, "HSE06": -0.26}, "lowest_site_at_the_interface": {"relaxed_in": "r2SCAN", "place": "the third atomic layer of Si₀.₅Ge₀.₅", "sort": "in place of Ge", "height_over_the_boundary_A": -3.0, "neighbours": "2 Si at 2.69 to 2.70 Å and 2 Ge at 2.72 to 2.73 Å", "replaces_atom": 9}, "partition_energy_eV": {"inside SiO₂ less inside Si₀.₅Ge₀.₅": {"r2SCAN": null, "HSE06": null}}, "at_a_lower_density_in_r2SCAN": {"dopant_density_in_1e14_per_cm2": 0.81, "segregation_energy_eV": {"from the interior of Si₀.₅Ge₀.₅": 0.05, "from the interior of SiO₂": null}, "potential_step_eV": -0.24, "neighbours_at_the_interface": "2 Si at 2.66 to 2.67 Å and 2 Ge at 2.68 to 2.71 Å"}, "sites": [{"relaxed_in": "r2SCAN", "place": "the interior of Si₀.₅Ge₀.₅", "sort": "in place of Ge", "height_over_the_boundary_A": -14.3, "neighbours": "2 Si at 2.66 Å and 2 Ge at 2.69 Å", "replaces_atom": 41, "counts_as_the_interface": false, "energy_eV": {"r2SCAN": 0.02, "HSE06": 0.0}}, {"relaxed_in": "r2SCAN", "place": "the interior of Si₀.₅Ge₀.₅", "sort": "in place of Si", "height_over_the_boundary_A": -14.3, "neighbours": "2 Si at 2.66 Å and 2 Ge at 2.69 to 2.70 Å", "replaces_atom": 44, "counts_as_the_interface": false, "energy_eV": {"r2SCAN": 0.06}}, {"relaxed_in": "r2SCAN", "place": "the sixth atomic layer of Si₀.₅Ge₀.₅", "sort": "in place of Si", "height_over_the_boundary_A": -7.4, "neighbours": "2 Si at 2.66 to 2.67 Å and 2 Ge at 2.70 Å", "replaces_atom": 21, "counts_as_the_interface": false, "energy_eV": {"r2SCAN": 0.1}, "raises_the_upper_ends_levels_against_the_lowers_by_eV": {"r2SCAN": -0.28}}, {"relaxed_in": "r2SCAN", "place": "the third atomic layer of Si₀.₅Ge₀.₅", "sort": "in place of Si", "height_over_the_boundary_A": -3.3, "neighbours": "2 Si at 2.65 to 2.69 Å and 2 Ge at 2.67 to 2.69 Å", "replaces_atom": 10, "counts_as_the_interface": true, "energy_eV": {"r2SCAN": 0.33}, "potential_step_eV": {"r2SCAN": -0.46}}, {"relaxed_in": "r2SCAN", "place": "the third atomic layer of Si₀.₅Ge₀.₅", "sort": "in place of Ge", "height_over_the_boundary_A": -3.3, "neighbours": "2 Si at 2.66 to 2.69 Å and 2 Ge at 2.70 Å", "replaces_atom": 11, "counts_as_the_interface": true, "energy_eV": {"r2SCAN": 0.13}, "potential_step_eV": {"r2SCAN": -0.39}}, {"relaxed_in": "r2SCAN", "place": "the third atomic layer of Si₀.₅Ge₀.₅", "sort": "in place of Si", "height_over_the_boundary_A": -3.0, "neighbours": "2 Si at 2.69 to 2.70 Å and 2 Ge at 2.71 to 2.73 Å", "replaces_atom": 12, "counts_as_the_interface": true, "energy_eV": {"r2SCAN": 0.09, "HSE06": 0.08}, "potential_step_eV": {"r2SCAN": -0.32, "HSE06": -0.32}}, {"relaxed_in": "r2SCAN", "place": "the third atomic layer of Si₀.₅Ge₀.₅", "sort": "in place of Ge", "height_over_the_boundary_A": -3.0, "neighbours": "2 Si at 2.69 to 2.70 Å and 2 Ge at 2.72 to 2.73 Å", "replaces_atom": 9, "counts_as_the_interface": true, "energy_eV": {"r2SCAN": 0.0, "HSE06": 0.0}, "potential_step_eV": {"r2SCAN": -0.27, "HSE06": -0.26}}, {"relaxed_in": "r2SCAN", "place": "the first atomic layer of Si₀.₅Ge₀.₅", "sort": "in place of Si", "height_over_the_boundary_A": 0.1, "neighbours": "2 O at 2.13 to 2.21 Å, 1 Ge at 2.75 Å and 1 Si at 2.94 Å", "replaces_atom": 3, "moved_off_that_site_A": 0.5, "largest_move_of_another_atom_A": 1.1, "moment_muB": {"r2SCAN": 1.0}, "counts_as_the_interface": true, "energy_eV": {"r2SCAN": 1.76}, "potential_step_eV": {"r2SCAN": 0.36}}, {"relaxed_in": "r2SCAN", "place": "the interface", "sort": "in place of O", "height_over_the_boundary_A": 1.3, "neighbours": "2 Si at 2.58 Å", "replaces_atom": 153, "moved_off_that_site_A": 1.4, "largest_move_of_another_atom_A": 0.9, "moment_muB": {"r2SCAN": 1.0}, "counts_as_the_interface": true, "energy_eV": {"r2SCAN": 0.06}, "potential_step_eV": {"r2SCAN": -0.46}}, {"relaxed_in": "r2SCAN", "place": "the interior of SiO₂", "sort": "in place of Si", "height_over_the_boundary_A": 6.3, "neighbours": "4 O at 2.05 to 2.23 Å", "replaces_atom": 99, "moved_off_that_site_A": 0.6, "largest_move_of_another_atom_A": 1.0, "moment_muB": {"r2SCAN": 0.7}, "counts_as_the_interface": false, "energy_eV": {"r2SCAN": 5.52}, "raises_the_upper_ends_levels_against_the_lowers_by_eV": {"r2SCAN": 2.02}}, {"relaxed_in": "r2SCAN", "place": "the interior of SiO₂", "sort": "in place of Si", "height_over_the_boundary_A": 8.1, "neighbours": "4 O at 2.07 to 2.21 Å", "replaces_atom": 108, "moved_off_that_site_A": 0.7, "largest_move_of_another_atom_A": 1.0, "moment_muB": {"r2SCAN": 0.7}, "counts_as_the_interface": false, "energy_eV": {"r2SCAN": 5.58}, "raises_the_upper_ends_levels_against_the_lowers_by_eV": {"r2SCAN": 1.83}}, {"relaxed_in": "r2SCAN", "place": "the interior of SiO₂", "sort": "in place of O", "height_over_the_boundary_A": 8.2, "neighbours": "2 Si at 2.61 Å", "replaces_atom": 124, "moved_off_that_site_A": 1.3, "moment_muB": {"r2SCAN": 1.0}, "counts_as_the_interface": false, "energy_eV": {"r2SCAN": 0.49}}], "change_in_an_electrons_potential_energy": {"about": "In r²SCAN, with the dopant on that lowest site: the median over the other atoms in slices of 4 Å, against the deep atoms of Si₀.₅Ge₀.₅.", "height_over_the_boundary_A": [-29, -25, -22, -18, -14, -10, -6, -2, 2, 6, 10, 14], "eV": [0.01, 0.01, 0.0, -0.01, -0.04, -0.08, -0.23, -0.29, -0.27, -0.27, -0.27, -0.27]}, "why_null": ["For r²SCAN's segregation energy from SiO₂, HSE06's segregation energy from SiO₂, r²SCAN's partition energy, HSE06's partition energy and the lower density's energy from SiO₂: inside SiO₂ the dopant trades charge with Si₀.₅Ge₀.₅, so that its energy there is largely that of charging the slab, and depends on its depth."], "structures": {"about": "Cartesian positions in Å, both relaxed in r²SCAN. The doped one has the lowest site at the interface, and began from PET-MAD's relaxed structure. Atoms count from 1.", "cell": [[7.8476, 0.0, 0.0], [0.0, 7.8476, 0.0], [0.0, 0.0, 60.2923]], "boundary_z": 37.01, "held_atoms": [81, 82, 83, 84, 85, 86, 87, 88, 89, 90, 91, 92, 93, 94, 95, 96, 100, 104, 105, 116, 118, 119, 120, 121, 128, 129, 136, 147, 151, 164], "clean": ["Si 3.935 1.485 36.465", "Si 3.934 6.178 36.492", "Si 0.022 1.631 36.516", "Si 7.799 6.354 36.513", "Si 5.907 1.876 35.210", "Ge 5.880 5.977 35.155", "Ge 1.969 1.931 35.192", "Si 1.937 5.871 35.258", "Ge 5.925 3.896 33.881", "Si 5.856 0.029 33.719", "Ge 1.991 7.792 33.775", "Si 1.926 3.933 33.876", "Ge 3.903 3.900 32.489", "Si 3.929 0.024 32.372", "Ge 7.838 7.802 32.385", "Si 0.021 3.930 32.461", "Si 3.930 1.968 31.041", "Ge 3.905 5.878 31.046", "Ge 7.832 1.985 31.045", "Si 0.022 5.831 31.035", "Si 5.863 1.946 29.663", "Ge 5.907 5.883 29.653", "Ge 1.979 1.999 29.646", "Si 1.946 5.841 29.654", "Ge 5.908 3.891 28.256", "Si 5.863 0.013 28.283", "Ge 1.985 7.820 28.283", "Si 1.940 3.941 28.245", "Ge 3.904 3.894 26.869", "Si 3.944 0.013 26.889", "Ge 7.826 7.821 26.893", "Si 0.017 3.939 26.867", "Si 3.944 1.930 25.491", "Ge 3.903 5.905 25.492", "Ge 7.826 1.972 25.492", "Si 0.017 5.866 25.491", "Si 5.866 1.933 24.104", "Ge 5.906 5.907 24.102", "Ge 1.983 1.974 24.104", "Si 1.941 5.864 24.106", "Ge 5.907 3.897 22.720", "Si 5.865 0.016 22.711", "Ge 1.983 7.820 22.713", "Si 1.941 3.939 22.720", "Ge 3.901 3.898 21.332", "Si 3.943 0.016 21.325", "Ge 7.826 7.822 21.326", "Si 0.019 3.939 21.331", "Si 3.942 1.939 19.941", "Ge 3.902 5.902 19.941", "Ge 7.826 1.980 19.941", "Si 0.019 5.861 19.941", "Si 5.865 1.939 18.554", "Ge 5.906 5.903 18.552", "Ge 1.982 1.981 18.552", "Si 1.941 5.862 18.554", "Ge 5.907 3.898 17.164", "Si 5.864 0.017 17.167", "Ge 1.983 7.822 17.166", "Si 1.940 3.941 17.165", "Ge 3.901 3.900 15.779", "Si 3.943 0.017 15.777", "Ge 7.824 7.824 15.780", "Si 0.019 3.941 15.776", "Si 3.941 1.941 14.391", "Ge 3.903 5.904 14.390", "Ge 7.827 1.979 14.390", "Si 0.017 5.865 14.391", "Si 5.864 1.942 13.008", "Ge 5.907 5.904 12.999", "Ge 1.983 1.980 12.999", "Si 1.940 5.866 13.008", "Ge 5.915 3.896 11.613", "Si 5.855 0.023 11.621", "Ge 1.991 7.820 11.613", "Si 1.932 3.947 11.621", "Ge 3.897 3.902 10.248", "Si 3.947 0.019 10.216", "Ge 7.821 7.825 10.248", "Si 0.023 3.943 10.216", "Si 3.924 1.962 8.850", "Ge 3.924 5.886 8.850", "Ge 0.000 1.962 8.850", "Si 0.000 5.886 8.850", "Si 5.886 1.962 7.463", "Ge 5.886 5.886 7.463", "Ge 1.962 1.962 7.463", "Si 1.962 5.886 7.463", "H 5.886 0.808 6.528", "H 5.886 3.116 6.528", "H 5.886 4.697 6.500", "H 5.886 7.075 6.500", "H 1.962 3.151 6.500", "H 1.962 0.773 6.500", "H 1.962 7.040 6.528", "H 1.962 4.732 6.528", "Si 3.317 4.917 39.231", "Si 2.543 6.625 47.849", "Si 4.702 6.402 43.521", "Si 1.276 5.886 52.466", "Si 2.407 2.810 44.075", "Si 6.101 1.882 45.882", "Si 5.127 5.834 49.516", "Si 1.563 0.877 51.573", "Si 4.183 4.765 52.261", "Si 7.362 7.456 44.523", "Si 4.293 2.177 39.441", "Si 2.154 5.763 45.045", "Si 3.389 7.517 41.107", "Si 3.296 1.524 46.653", "Si 0.172 6.763 49.862", "Si 5.273 3.320 43.318", "Si 0.854 0.900 42.207", "Si 5.178 2.858 48.457", "Si 0.302 4.100 38.575", "Si 4.535 1.782 51.199", "Si 6.879 2.539 40.665", "H 0.487 5.499 53.637", "H 5.272 0.819 52.019", "H 4.815 5.151 53.525", "H 0.978 2.011 52.295", "O 3.849 2.551 43.381", "O 1.325 2.146 43.108", "O 6.036 3.032 44.728", "O 1.849 4.416 38.824", "O 2.557 5.582 46.606", "O 3.882 6.501 48.743", "O 3.007 1.284 50.965", "O 4.755 5.722 51.084", "O 6.176 2.803 42.092", "O 2.504 0.290 47.296", "O 5.855 1.844 39.630", "O 2.329 2.160 45.544", "O 5.380 4.380 48.894", "O 4.597 7.319 42.179", "O 0.367 5.742 51.118", "O 0.260 1.508 40.841", "O 7.404 3.920 40.001", "O 7.552 0.121 43.010", "O 7.289 0.845 45.562", "O 0.726 6.501 44.964", "O 0.561 0.410 50.374", "O 3.892 2.276 37.886", "O 5.930 6.730 44.507", "O 3.322 6.622 44.335", "O 2.057 4.368 44.255", "O 1.745 7.447 52.578", "O 3.289 6.204 40.185", "O 1.200 6.335 48.694", "O 6.322 2.523 47.353", "O 2.573 4.925 52.368", "O 7.542 5.377 37.798", "O 0.031 0.067 37.059", "O 2.003 7.670 41.910", "O 5.282 1.914 49.764", "O 6.485 6.703 49.354", "O 0.110 2.722 37.735", "O 4.013 3.675 40.016", "O 3.507 1.010 40.217", "O 4.687 1.076 45.939", "O 4.097 5.304 37.863", "O 3.887 7.760 36.923", "O 4.933 4.870 43.086", "O 4.521 3.218 51.947", "O 3.714 2.624 47.778"], "doped": ["Si 3.851 1.430 36.481", "Si 3.861 6.207 36.482", "Si 0.094 1.576 36.530", "Si 7.884 6.374 36.502", "Si 5.899 1.605 35.337", "Ge 5.880 6.260 35.258", "Ge 1.964 1.942 35.102", "Si 1.941 5.848 35.145", "Bi 5.924 3.901 33.912", "Si 5.864 0.052 33.594", "Ge 1.996 7.795 33.686", "Si 1.923 3.924 33.765", "Ge 3.762 3.901 32.251", "Si 3.926 0.034 32.260", "Ge 7.854 7.810 32.269", "Si 0.165 3.939 32.223", "Si 3.922 1.945 30.875", "Ge 3.899 5.915 30.883", "Ge 7.860 1.966 30.878", "Si 0.054 5.864 30.871", "Si 5.872 1.943 29.515", "Ge 5.920 5.892 29.508", "Ge 1.990 1.978 29.458", "Si 1.957 5.869 29.471", "Ge 5.918 3.893 28.106", "Si 5.873 0.016 28.120", "Ge 1.998 7.819 28.068", "Si 1.951 3.946 28.089", "Ge 3.916 3.898 26.706", "Si 3.967 0.017 26.702", "Ge 7.823 7.823 26.707", "Si 0.026 3.943 26.706", "Si 3.961 1.938 25.316", "Ge 3.920 5.904 25.315", "Ge 7.830 1.981 25.318", "Si 0.022 5.863 25.317", "Si 5.875 1.941 23.920", "Ge 5.918 5.902 23.917", "Ge 1.993 1.979 23.933", "Si 1.951 5.863 23.934", "Ge 5.917 3.898 22.528", "Si 5.874 0.018 22.533", "Ge 1.992 7.822 22.540", "Si 1.950 3.941 22.542", "Ge 3.907 3.900 21.146", "Si 3.951 0.018 21.146", "Ge 7.836 7.824 21.146", "Si 0.032 3.941 21.145", "Si 3.949 1.939 19.756", "Ge 3.908 5.905 19.756", "Ge 7.835 1.981 19.755", "Si 0.029 5.863 19.756", "Si 5.872 1.940 18.368", "Ge 5.914 5.905 18.366", "Ge 1.991 1.981 18.362", "Si 1.948 5.864 18.364", "Ge 5.913 3.899 16.976", "Si 5.870 0.019 16.977", "Ge 1.989 7.823 16.973", "Si 1.946 3.943 16.975", "Ge 3.907 3.901 15.586", "Si 3.950 0.018 15.584", "Ge 7.829 7.825 15.586", "Si 0.025 3.942 15.584", "Si 3.946 1.942 14.196", "Ge 3.908 5.905 14.194", "Ge 7.831 1.981 14.194", "Si 0.021 5.866 14.196", "Si 5.868 1.943 12.809", "Ge 5.911 5.905 12.800", "Ge 1.987 1.981 12.801", "Si 1.944 5.867 12.810", "Ge 5.918 3.897 11.412", "Si 5.858 0.024 11.420", "Ge 1.994 7.820 11.412", "Si 1.934 3.948 11.420", "Ge 3.899 3.902 10.045", "Si 3.949 0.020 10.013", "Ge 7.823 7.826 10.045", "Si 0.025 3.943 10.013", "Si 3.924 1.962 8.644", "Ge 3.924 5.886 8.644", "Ge 0.000 1.962 8.644", "Si 0.000 5.886 8.644", "Si 5.886 1.962 7.256", "Ge 5.886 5.886 7.256", "Ge 1.962 1.962 7.256", "Si 1.962 5.886 7.256", "H 5.886 0.808 6.322", "H 5.886 3.116 6.322", "H 5.886 4.697 6.294", "H 5.886 7.075 6.294", "H 1.962 3.151 6.294", "H 1.962 0.773 6.294", "H 1.962 7.040 6.322", "H 1.962 4.732 6.322", "Si 3.330 4.925 39.214", "Si 2.543 6.619 47.842", "Si 4.698 6.403 43.511", "Si 1.276 5.886 52.466", "Si 2.405 2.805 44.063", "Si 6.102 1.886 45.866", "Si 5.126 5.829 49.514", "Si 1.563 0.877 51.573", "Si 4.183 4.765 52.261", "Si 7.360 7.456 44.508", "Si 4.290 2.182 39.424", "Si 2.146 5.757 45.035", "Si 3.392 7.526 41.092", "Si 3.297 1.522 46.643", "Si 0.172 6.762 49.860", "Si 5.274 3.322 43.299", "Si 0.851 0.890 42.185", "Si 5.178 2.854 48.451", "Si 0.320 4.081 38.555", "Si 4.535 1.782 51.199", "Si 6.868 2.532 40.638", "H 0.487 5.499 53.637", "H 5.272 0.819 52.019", "H 4.815 5.151 53.525", "H 0.978 2.011 52.295", "O 3.849 2.557 43.370", "O 1.333 2.128 43.093", "O 6.040 3.033 44.708", "O 1.847 4.423 38.874", "O 2.548 5.576 46.598", "O 3.881 6.490 48.736", "O 3.007 1.284 50.965", "O 4.755 5.722 51.084", "O 6.166 2.802 42.065", "O 2.510 0.283 47.284", "O 5.850 1.826 39.600", "O 2.329 2.158 45.534", "O 5.382 4.374 48.895", "O 4.588 7.331 42.177", "O 0.367 5.742 51.118", "O 0.255 1.510 40.825", "O 7.377 3.911 39.956", "O 7.549 0.115 42.993", "O 7.289 0.849 45.545", "O 0.721 6.499 44.952", "O 0.561 0.409 50.374", "O 3.865 2.271 37.873", "O 5.926 6.733 44.498", "O 3.317 6.612 44.326", "O 2.045 4.362 44.243", "O 1.745 7.447 52.578", "O 3.341 6.228 40.146", "O 1.200 6.338 48.691", "O 6.318 2.523 47.341", "O 2.573 4.925 52.368", "O 7.581 5.335 37.726", "O 0.279 0.041 37.122", "O 1.989 7.650 41.874", "O 5.279 1.911 49.761", "O 6.485 6.700 49.353", "O 0.175 2.693 37.722", "O 4.047 3.690 39.989", "O 3.499 1.040 40.231", "O 4.687 1.080 45.923", "O 4.063 5.280 37.810", "O 3.585 7.741 36.993", "O 4.937 4.874 43.067", "O 4.521 3.218 51.947", "O 3.714 2.618 47.771"]}, "notes_on_the_results": {"warnings": ["The doped cell has a partly filled band. So its step includes the band bending in Si₀.₅Ge₀.₅ by any carriers that balance the dopant's charge, and isn't a change in the band offset."]}, "run_times": ["r²SCAN relaxation in our DFT code, 50 runs (165 to 330 atoms): 161 to 2,042 s each on 16 vCPUs (AMD EPYC).", "search of the dopant's sites with the learned potential PET-MAD (165 atoms): 1,424 s on 16 vCPUs (AMD EPYC).", "r²SCAN single point in our DFT code, 26 runs (2 to 165 atoms): 6 to 405 s each on 16 vCPUs (AMD EPYC).", "run in our DFT code that needed a larger machine (166 atoms): 1,032 s on 16 vCPUs (AMD EPYC).", "r²SCAN relaxation in our DFT code, 3 runs (166 to 330 atoms): 260 to 601 s each on 32 vCPUs (AMD EPYC).", "r²SCAN single point in our DFT code, 8 runs (165 to 330 atoms): 165 to 774 s each on 32 vCPUs (AMD EPYC).", "HSE06 single point in our DFT code, 4 runs (165 atoms): 211 to 305 s each on 32 vCPUs (AMD EPYC).", "HSE06 single point in our DFT code, 6 runs (2 to 165 atoms): 6 to 240 s each on 16 vCPUs (AMD EPYC).", "r²SCAN band edges of a bulk crystal in our DFT code, 2 runs (8 atoms): 5 to 12 s each on 16 vCPUs (AMD EPYC).", "HSE06 band edges of a bulk crystal in our DFT code (8 atoms): 25 s on 16 vCPUs (AMD EPYC)."]}